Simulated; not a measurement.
{"film": "Ru", "face": "Ru(0001)", "precursor": "Ru(PF3)5", "co_reactants": ["O2", "CH3OH"], "about": "A calculated cycle of thermal atomic layer deposition (ALD), in growth on one face of the film itself, so it says nothing of nucleation on another material. Its values are calculated, and use a measurement only where they say so. The precursor and the process may never have been tried, and volatility wasn't calculated. * marks an adsorbed species, (g) a gas and (s) a solid. Formulas show which atoms are joined, and no multiple bonds.", "caveat": "In rev-vdW-DF2's tests of this slab with Cl, CO and an adatom, a finer k-mesh than the energies' moved an energy of adsorption by up to 0.01 eV (0.5%), a wider cell (where the site was the same) by 0.01 eV (0.6%), and more held layers by 0.07 eV (3.3%), where the percentages are of those energies' mean size.", "series": ["Thermal ALD on Ru(0001) with O2 and then CH3OH, in which the metal's precursor changes", "Thermal ALD on Ru(0001) from Ru(PF3)5, in which the co-reactant changes", "Thermal ALD from Ru(PF3)5 and O2 and then CH3OH, in which the film or its face changes"], "conditions": "Ru(PF3)5 at 10 Pa for 2 s, then O2 at 100 Pa for 10 s, then CH3OH at 100 Pa for 10 s, each followed by 5 s in vacuum.", "method": {"slab": "The slab was cut from the crystal at rev-vdW-DF2's lattice (a = 2.711, c = 4.276 Å), and is 6.4 Å thick, with its lowest 50% of atoms held.", "dft": "Plane-wave PAW DFT in our DFT code. Each adsorbed fragment and each step was calculated alone on a slab about 11 to 14 Å wide. Learned potentials proposed poses and paths, and rev-vdW-DF2 gave the structures and the adsorbates' harmonic vibrations. r²SCAN+rVV10, optB88-vdW and RPBE are single points on those. optB88-vdW is close kin to rev-vdW-DF2, so their agreement shows little. RPBE has no dispersion, and can leave a molecule unbound on those structures, which acts as a false barrier to its landing, so its kinetics means little for bulky precursors.", "network": "The steps were listed by rule: the loss of each ligand, the scissions of small fragments, chosen transfers of H and of ligands, and the ways to volatile products. A step outside that list may be faster. A metal complex or silane that any of our cycles doses is taken only in the pose in which it lands, even where a step makes it on the face. Some have a form that is lower by 0.2 to about 2 eV, so such a step can be far too slow. No step here joins C* to C2*, which can matter. ", "rates": "Harmonic transition-state theory, on the adsorbates' own modes less a saddle's lowest, with those under 50 cm⁻¹ raised to that, and ideal gases with their full entropy. There's no tunnelling, and equivalent paths count once. Diffusion and a molecule's landing in its adsorbed state are assumed to have no barrier. An atom joins or leaves a solid, with no barrier, as a bare adatom. On a flat face a lone one usually lies well above the solid, so the last ligand may leave more easily at a real step or island. A metal atom can also do so with one of the face's O, as at a kink, and in a further run with one halogen. Either can give etching, which may or may not be real. Where DFT's layers of a compound film's own elements, or of Al or Zn, gather into islands, atoms also pass straight between those and the solids, which can speed etching as well as growth, though a step's values are a lone adatom's. Other atoms first have to leave theirs.", "simulation": "Our own mean-field rate equations, with 15 sites a nm² and nothing fitted to measurements, ran from the clean face for up to 100 cycles. Residues can go on building up for thousands, so even a growth that isn't marked as still changing may later fall, or stop. By-products never return, one with a metal, Si or B but no C or H leaves no faster than its vapour pressure in that functional allows (where it isn't also a reactant, and the calculated solids and 100 Pa of O2 can make it up; RPBE's is often many powers of ten above the others', and can give false etching), and the face keeps its structure. In a cycle, residues stay on top and block the face, and a solid that their chemical potentials favour is only noted. The precursor was also run by itself, on the steps that all its cycles on this face share, and once more with its metal's carbides, nitrides, oxides and phosphides free to grow and one atomic layer of the film within reach. Any carbon of its own can also become graphite, with no barrier, in a third such run, and in no other. In those three its own O, and its N except on a nitride, are crowded as its other fragments are. No other solid has a surface of its own, so the model can miss the growth of an oxide that ends a real window. The cycles ended sooner only where they repeated exactly, or were very slow to integrate. Any others are marked as still changing if their deposit varied by over 5% plus 0.005 atoms a nm² in the last 30, unless they swing. A swing's mean can depend on the time steps. Bare foreign adatoms that are under 1e-20 a site name no solid, unless the face also holds islands of them, or bare carbon chains.", "crowding": "A fragment's binding weakens as in DFT's layers of it, or of one with the same two or more atoms other than H, and steeply beyond the densest, which a small cell can make too sharp for a large ligand. Any other, and NH3, is raised by the layer's spreading pressure times its van der Waals footprint, and if it's volatile by at most its binding. Any attraction in DFT's layers is left out, unless single atoms gather into islands. A gas with a calculated vapour pressure counts as volatile above 1e-4 Pa, a sharp switch that can itself start or stop the growth. Only this cycle's own layers lend their curves, so another cycle on this face may crowd the same fragment differently. A molecule that may lie on top of the layer takes almost no room, so one that evaporates slowly can pile up past a layer. A metal complex's saddle is raised as its reactants are, and any other by the mean of its two sides. There are no hydrogen bonds between unlike species, so NH3 and H2O are hindered too much. In 5678 of our rev-vdW-DF2 calculations of a fragment or a saddle in a layer of another, made after this rule was chosen, the mean rise was 0.52 eV, and 0.80 eV by this rule, whose mean error was 0.50 eV (77% of the rises' mean size). 40% of those layers were of O, CO, Cl or F, and 75% on pure metals. A full layer can jam, since a step's products need their whole size in it, which can give a false lack of growth. Growth can be very sensitive to those sizes: making one residue 7% smaller cut one cycle's a hundredfold, and giving fragments that differ only in H their own sizes, in place of one, moved some onsets by over 200 K, in several functionals alike. The model also assumes that H crowds only H, that bare metal atoms crowd only each other, that a co-reactant's own O, N, halogen, Si, B, Al or Zn species crowd only each other (but for O beside a halide or oxide precursor), and that all the rest crowd each other. In DFT's layers those groups do crowd each other. The assumption stands in for a real layer's defects and for reactions on top of it, so the groups' amounts can add up to more than a real face holds. One further run has a single group."}, "checks_against_measurements": ["This model missed our pass mark against published processes (70% of each outcome right, and temperatures within 50 K, better than guessing their median and 75% in order). So did an earlier version, whose cases guided its changes. It ran at its own doses, on flat faces, and is fitted to no case, but wasn't built blind to any. Growth counted, self-limited or not, at any temperature that the paper tried, unless one foreign solid stayed favoured. The figures are rev-vdW-DF2's. Its new cases are too few for a pass. Of 6 processes that grew the metal, it grew it in 3, but all of those are just old cases with one more dose. In 6 that grew an oxide or a nitride, it grew no metal, but nothing else either. For 7 precursors, its temperatures of decomposition were a mean 219 K from the published ones (42% of the absolute temperature; +162 K with its sign), or 120 K (23%; +40 K) if their carbon can become graphite, against 85 K for guessing their median. Many of the published ones are only upper bounds, and one is disputed. On the old cases, which are no test of the changes, it grew the metal in 19 of the 24 that did (RPBE in 4, and rev-vdW-DF2 in 2 if every adsorbate crowds every other), and wrongly in 3 of the 11 that didn't. It was off by 78 K (16%; +58 K) in 18 lowest reported temperatures of growth, against 47 K for guessing, and by 267 K (50%; +255 K) in 8 of decomposition, or 126 K (24%; +37 K) with graphite, against 86 K. Temperatures outside 50 to 650 °C count as those ends, and without graphite 9 of the 15 precursors didn't decompose below 650 °C. Most of the processes that grew the metal burn the ligands of Ru, Rh or Ir, and none confirms the model's growth from a chloride, or of a silicide or an aluminide.", "Against the tabulated enthalpies of 26 whole reactions of 12 precursors (halides, carbonyls and RuO₄), for each molecule of precursor, the mean absolute error was 1.57 eV (47% of the mean size) in rev-vdW-DF2, 1.59 (47%) in r²SCAN+rVV10, 1.94 (57%) in optB88-vdW and 1.76 (52%) in RPBE. Every one was too far uphill in every method, so the methods' spread doesn't show this error. VASP repeated three of them in all but RPBE, and was a further 0.05 to 0.36 eV uphill (2% to 13% of the error). In rev-vdW-DF2, 93 differences between them of over 0.3 eV (5.1 on average) were 15% off, and 95% had the right sign. So rev-vdW-DF2 missed our pass mark (0.5 eV and 15%). For 3 that burn two precursors' ligands, the mean absolute error was 5.53 eV (8.9% of the mean size) in rev-vdW-DF2, 4.46 (7.1%) in r²SCAN+rVV10, 5.67 (9.1%) in optB88-vdW and 4.88 (7.8%) in RPBE. So rev-vdW-DF2 missed our pass mark (the same).", "Against 15 barriers of small molecules on Ru, Rh, Ir and NiAl, derived from measurements (three are those of functionals that match molecular beams, one of them RPBE), the mean absolute error was 0.41 eV (46% of the mean size) in rev-vdW-DF2, 0.50 (55%) in r²SCAN+rVV10, 0.35 (39%) in optB88-vdW and 0.16 (18%) in RPBE. On average rev-vdW-DF2 put the 7 from the gas 0.56 eV (77%) too low, the 5 splittings on the surface 0.29 eV (31%) too low and the 3 recombinations 0.28 eV (22%) too high. In rev-vdW-DF2, 29 differences between them of over 0.2 eV (0.87 on average) were 58% off, and 86% had the right sign. So rev-vdW-DF2 missed our pass mark (0.2 eV and 25%, with differences under 50% off and 85% right in sign). RPBE met it. Trends between faces are barely tested. No measured case had a halogen, a precursor or a large ligand, or was on Mo or a silicide.", "Against 9 binding energies of H, O and small molecules on Ru, Rh and Ir, derived from measurements, the mean absolute error was 0.33 eV (29% of the mean size) in rev-vdW-DF2, 0.49 (43%) in r²SCAN+rVV10, 0.33 (29%) in optB88-vdW and 0.29 (25%) in RPBE. In rev-vdW-DF2, all of them were too strong. RPBE's error is mostly that of NH₃ and two alkanes, which it binds too weakly or not at all. In rev-vdW-DF2, 7 differences between them of over 0.2 eV (0.61 on average) were 25% off, and 100% had the right sign. So rev-vdW-DF2 missed our pass mark (0.2 eV and 25%, with differences under 50% off and 85% right in sign). Trends between faces are barely tested. No measured case had a halogen, a precursor or a large ligand, or was on Mo or a compound."], "this_network": {"fragments": 67, "steps": {"with a saddle": 106, "with no saddle on their lowest proposed path": 4, "dropped, since a fragment of theirs falls apart by itself": 1}, "layers": 13}, "how_steps_are_given": "Each functional's list is the reaction energy and the barrier (electronic, in eV), and log10 of the rate constant per second at 200, 300 and 400 °C. All are for the bare face, and count from reactants that lie apart, so crowding changes them. A rate is the constant times each reactant's coverage, and a landing's is for one site at its dose's pressure. The bonds and the prefactor are rev-vdW-DF2's, and the prefactor goes with the electronic barrier at 300 °C. The lists of fastest steps rank only scissions, chosen transfers and desorption, and not additions or most other reverse steps, which may be faster.", "cycle": {"simulation": "rev-vdW-DF2's at 400 °C", "outcome": "no growth of Ru", "route": "A closed route for one unit of film, which doesn't run at any useful rate. It's pieced together from the commonest steps in any of that simulation's cycles, with a preference for taking up a co-reactant and for ordinary by-products. On balance this route takes up no CH3OH.", "net": {"reaction": "Ru(PF3)5(g) + 5/2 O2(g) → Ru(s) + 5 POF3(g)", "electronic energy, and free energy at 200, 300 and 400 °C with each gas at 1 bar, in eV": {"rev-vdW-DF2": [-11.55, -12.47, -12.65, -12.82], "r²SCAN+rVV10": [-12.12, -13.03, -13.21, -13.39], "optB88-vdW": [-11.5, -12.42, -12.6, -12.77], "RPBE": [-11.27, -12.18, -12.37, -12.54]}, "agreement": "The functionals agree on the sign at 300 °C, where they differ by up to 0.84 eV, or 7% of its mean size.", "by_other_methods": {"about": "Enthalpy at 298 K, partly from measurement. The gases and the solid's free atoms are in each method, in Gaussians, with rev-vdW-DF2's vibrations. The atoms condense by their elements' measured enthalpies of sublimation (CRC Handbook, 2000), and a compound forms from its elements in rev-vdW-DF2. It has no spin–orbit coupling, whose lowering of a heavy atom would put deposition further downhill. No rate or simulation uses it. Against the tabulated enthalpies of 12 reductions of gaseous halides and oxides by H₂, the mean absolute error was 0.46 eV (20% of the mean size) in ωB97M-V, 0.55 (23%) in ωB97M(2) and 0.35 (15%) in CCSD(T). So ωB97M-V missed our pass mark (0.5 eV and 15%). On the 26 reactions by which the slabs' methods were checked, the mean absolute error was 0.72 eV (21% of the mean size) in ωB97M-V, 0.85 (25%) in ωB97M(2) and 0.32 (9.4%) in CCSD(T). On the 3 that burn ligands, the mean absolute error was 1.68 eV (2.7% of the mean size) in ωB97M-V, 1.68 (2.7%) in ωB97M(2) and 0.32 (2.1%) in CCSD(T) (on the 1 that gave a value). No scored case had Rh or Ir.", "enthalpy_at_25_°C_eV": {"CCSD(T)": -13.06, "ωB97M-V": -12.37, "ωB97M(2)": -11.95}}}, "doses": [{"dose": "Ru(PF3)5", "sum": "Ru(PF3)5(g) → Ru(s) + 15 F* + 5 P*", "steps": [{"step": "Ru(PF3)5(g) → Ru(PF3)5*", "rev-vdW-DF2": [-0.51, 0.0, 3.5, 2.9, 2.4], "r²SCAN+rVV10": [-0.79, 0.0, 3.5, 3.5, 3.5], "optB88-vdW": [-0.74, 0.0, 3.5, 3.5, 3.5], "RPBE": [0.42, 0.42, -6.3, -5.2, -4.5]}, {"step": "Ru(PF3)5* → Ru(PF3)4* + PF3*", "rev-vdW-DF2": [-2.85, 0.44, 6.7, 7.5, 8.1], "r²SCAN+rVV10": [-3.44, 0.15, 9.8, 10.0, 10.2], "optB88-vdW": [-2.67, 0.4, 7.1, 7.8, 8.3], "RPBE": [-1.14, 1.64, -6.1, -3.1, -1.0], "bonds_at_the_saddle": "Ru–P 2.33 Å", "log10_prefactor": 11.4}, {"step": "Ru(PF3)4* → Ru(PF3)3* + PF3*", "rev-vdW-DF2": [-1.27, 0.03, 11.9, 11.9, 11.9], "r²SCAN+rVV10": [-1.18, 0.01, 12.0, 12.1, 12.1], "optB88-vdW": [-1.29, 0.05, 11.7, 11.7, 11.8], "RPBE": [-1.86, 0.07, 11.4, 11.5, 11.6], "bonds_at_the_saddle": "Ru–P 2.37 Å", "log10_prefactor": 12.2}, {"step": "Ru(PF3)3* → Ru(PF3)2* + PF3*", "rev-vdW-DF2": [-0.15, 0.42, 8.2, 8.9, 9.5], "r²SCAN+rVV10": [-0.29, 0.38, 8.6, 9.3, 9.8], "optB88-vdW": [-0.1, 0.4, 8.3, 9.0, 9.6], "RPBE": [0.03, 0.57, 6.5, 7.5, 8.3], "bonds_at_the_saddle": "Ru–P 3.30 Å", "log10_prefactor": 12.6}, {"step": "Ru(PF3)2* → Ru(PF3)* + PF3*", "rev-vdW-DF2": [-0.6, 8.4, 9.1, 9.6], "r²SCAN+rVV10": [-0.61, 0.47, 7.4, 8.3, 8.9], "optB88-vdW": [-0.58, 0.35, 8.8, 9.4, 9.9], "RPBE": [-0.52, 0.31, 9.1, 9.7, 10.1], "bonds_at_the_saddle": "Ru–P 3.33 Å", "log10_prefactor": 12.5}, {"step": "Ru(PF3)* → Ru* + PF3*", "rev-vdW-DF2": [-0.04, 0.44, 8.1, 8.9, 9.5], "r²SCAN+rVV10": [0.0, 0.52, 7.3, 8.3, 8.9], "optB88-vdW": [-0.04, 0.46, 7.9, 8.8, 9.4], "RPBE": [-0.13, 0.47, 7.9, 8.7, 9.3], "bonds_at_the_saddle": "Ru–F 3.34 Å", "log10_prefactor": 12.8}, {"step": "PF3* → PF2* + F*", "times": "5", "rev-vdW-DF2": [-0.05, 0.91, 3.2, 4.9, 6.1], "r²SCAN+rVV10": [-0.09, 0.92, 3.1, 4.8, 5.9], "optB88-vdW": [-0.01, 0.94, 2.9, 4.6, 5.8], "RPBE": [0.13, 1.07, 1.5, 3.5, 4.9], "bonds_at_the_saddle": "F–P 2.11 Å", "log10_prefactor": 12.9}, {"step": "PF2* → PF* + F*", "times": "5", "rev-vdW-DF2": [-0.2, 0.62, 6.5, 7.6, 8.4], "r²SCAN+rVV10": [-0.28, 0.7, 5.6, 6.9, 7.8], "optB88-vdW": [-0.19, 0.62, 6.5, 7.7, 8.5], "RPBE": [-0.06, 0.73, 5.4, 6.7, 7.6], "bonds_at_the_saddle": "P–F 2.14 Å", "log10_prefactor": 13.1}, {"step": "PF* → F* + P*", "times": "5", "rev-vdW-DF2": [0.04, 0.87, 4.0, 5.6, 6.7], "r²SCAN+rVV10": [-0.04, 0.96, 3.0, 4.8, 6.0], "optB88-vdW": [-0.01, 0.82, 4.6, 6.1, 7.1], "RPBE": [0.21, 0.98, 2.9, 4.7, 5.9], "bonds_at_the_saddle": "F–P 2.16 Å", "log10_prefactor": 13.3}, {"step": "Ru* → Ru(s)", "reaction_energy_eV": {"rev-vdW-DF2": -1.34, "r²SCAN+rVV10": -1.37, "optB88-vdW": -1.26, "RPBE": -1.24}}]}, {"dose": "O2", "sum": "5/2 O2(g) + 15 F* + 5 P* → 5 POF3(g)", "steps": [{"step": "O2(g) → O2*", "times": "5/2", "rev-vdW-DF2": [-1.0, 0.0, 5.2, 5.1, 5.1], "r²SCAN+rVV10": [-0.82, 0.0, 5.2, 5.1, 5.1], "optB88-vdW": [-1.02, 0.0, 5.2, 5.1, 5.1], "RPBE": [-0.36, 0.0, 5.2, 5.0, 4.7]}, {"step": "O2* → 2 O*, with no saddle by assumption", "times": "5/2", "note": "Many starts of O2* fell apart as they relaxed on the learned potential PET-MAD, so the simulation lets it split and rejoin with no saddle, beside any path that has one. DFT didn't test that.", "reaction_energy_eV": {"rev-vdW-DF2": -5.12, "r²SCAN+rVV10": -5.59, "optB88-vdW": -5.11, "RPBE": -4.73}}, {"step": "O* + P* → PO*", "times": "5", "rev-vdW-DF2": [0.83, 1.58, -3.3, -0.4, 1.7], "r²SCAN+rVV10": [0.94, 1.82, -5.9, -2.5, -0.1], "optB88-vdW": [0.81, 1.57, -3.3, -0.3, 1.7], "RPBE": [0.45, 1.5, -2.5, 0.3, 2.2], "bonds_at_the_saddle": "O–P 2.00 Å", "log10_prefactor": 13.5}, {"step": "PO* + F* → PFO*", "times": "5", "rev-vdW-DF2": [-0.2, 0.67, 5.6, 6.8, 7.7], "r²SCAN+rVV10": [-0.17, 0.8, 4.1, 5.6, 6.7], "optB88-vdW": [-0.17, 0.65, 5.7, 6.9, 7.8], "RPBE": [-0.16, 0.64, 5.9, 7.1, 7.9], "bonds_at_the_saddle": "P–F 2.26 Å", "log10_prefactor": 12.7}, {"step": "PFO* + F* → PF2O*", "times": "5", "rev-vdW-DF2": [-0.16, 0.71, 5.3, 6.6, 7.6], "r²SCAN+rVV10": [-0.16, 0.81, 4.2, 5.7, 6.8], "optB88-vdW": [-0.17, 0.68, 5.6, 6.9, 7.8], "RPBE": [-0.22, 0.68, 5.6, 6.9, 7.8], "bonds_at_the_saddle": "P–F 2.55 Å", "log10_prefactor": 12.9}, {"step": "PF2O* + F* → POF3*", "times": "5", "note": "Its lowest proposed path had no saddle. Any further barrier is the height of a pose on that path over the lowest one.", "rev-vdW-DF2": [0.89, 0.89, 3.0, 4.7, 6.0], "r²SCAN+rVV10": [1.06, 1.06, 1.3, 3.3, 4.8], "optB88-vdW": [0.89, 0.89, 3.1, 4.8, 6.0], "RPBE": [0.84, 0.84, 3.6, 5.2, 6.4], "log10_prefactor": 12.6}, {"step": "POF3* → POF3(g)", "times": "5", "rev-vdW-DF2": [0.94, 0.94, 6.8, 8.4, 9.5], "r²SCAN+rVV10": [1.06, 1.06, 5.5, 7.4, 8.6], "optB88-vdW": [0.96, 0.96, 6.6, 8.3, 9.4], "RPBE": [-0.01, 0.0, 13.0, 13.1, 13.1], "log10_prefactor": 16.7}]}]}, "competing_reactions": {"fastest_steps_of_each_reactant_and_ligand": {"Ru(PF3)5*": [{"step": "Ru(PF3)5* → Ru(PF3)5(g)", "rev-vdW-DF2": [0.51, 0.51, 13.0, 13.1, 13.1], "r²SCAN+rVV10": [0.79, 0.79, 10.0, 11.2, 12.1], "optB88-vdW": [0.74, 0.74, 10.5, 11.6, 12.4], "RPBE": [-0.42, 0.0, 13.0, 13.1, 13.1], "log10_prefactor": 17.5}, {"step": "Ru(PF3)5* → Ru(PF3)4* + PF3*", "values": "as above"}], "O2*": [{"step": "O2* → 2 O*", "note": "Its lowest proposed path had no saddle. Any further barrier is the height of a pose on that path over the lowest one.", "rev-vdW-DF2": [-5.12, 0.0, 13.0, 13.1, 13.1], "r²SCAN+rVV10": [-5.59, 0.0, 13.0, 13.1, 13.1], "optB88-vdW": [-5.11, 0.0, 13.0, 13.1, 13.1], "RPBE": [-4.73, 0.0, 13.0, 13.1, 13.1], "log10_prefactor": 13.1}, {"step": "O2* → O2(g)", "rev-vdW-DF2": [1.0, 1.0, 5.8, 7.5, 8.7], "r²SCAN+rVV10": [0.82, 0.82, 7.7, 9.1, 10.1], "optB88-vdW": [1.02, 1.02, 5.5, 7.3, 8.5], "RPBE": [0.36, 0.36, 12.6, 13.1, 13.1], "log10_prefactor": 16.3}], "CH3OH*": [{"step": "CH3OH* → CH3OH(g)", "rev-vdW-DF2": [0.76, 0.76, 8.6, 9.8, 10.7], "r²SCAN+rVV10": [0.92, 0.92, 6.9, 8.5, 9.5], "optB88-vdW": [0.78, 0.78, 8.4, 9.6, 10.5], "RPBE": [0.12, 0.12, 13.0, 13.1, 13.1], "log10_prefactor": 16.5}, {"step": "CH3OH* → CH3O* + H*", "rev-vdW-DF2": [-0.69, 0.74, 7.1, 8.1, 8.8], "r²SCAN+rVV10": [-0.77, 0.8, 6.4, 7.5, 8.3], "optB88-vdW": [-0.65, 0.78, 6.6, 7.7, 8.5], "RPBE": [-0.46, 0.84, 6.0, 7.2, 8.0], "bonds_at_the_saddle": "O–H 1.43 Å", "log10_prefactor": 14.6}, {"step": "CH3OH* → CH2OH* + H*", "rev-vdW-DF2": [-0.25, 0.66, 6.6, 7.5, 8.2], "r²SCAN+rVV10": [-0.35, 0.64, 6.7, 7.6, 8.3], "optB88-vdW": [-0.1, 0.77, 5.3, 6.5, 7.3], "RPBE": [0.07, 0.88, 4.2, 5.5, 6.5], "bonds_at_the_saddle": "C–H 1.50 Å", "log10_prefactor": 13.3}], "PF3*": [{"step": "PF3* → PF2* + F*", "values": "as above"}, {"step": "PF3* → PF3(g)", "rev-vdW-DF2": [1.81, 1.81, -1.8, 1.3, 3.5], "r²SCAN+rVV10": [2.24, 2.24, -6.4, -2.5, 0.3], "optB88-vdW": [1.8, 1.8, -1.7, 1.5, 3.6], "RPBE": [1.21, 1.21, 4.6, 6.6, 8.0], "log10_prefactor": 17.2}]}, "the_precursor_alone": {"about": "One dose and purge of the precursor on the clean face at 400 °C, in rev-vdW-DF2's simulation.", "gases_given_off_less_taken_up_per_nm2": {"Ru(PF3)5(g)": -0.051}, "left_on_each_nm2": {"F*": 0.75, "P*": 0.24}, "one_of_its_routes": "Ru(PF3)5(g) → Ru(s) + 15 F* + 5 P*", "steps": [{"step": "Ru(PF3)5(g) → Ru(PF3)5*", "values": "as above"}, {"step": "Ru(PF3)5* → Ru(PF3)4* + PF3*", "values": "as above"}, {"step": "Ru(PF3)4* → Ru(PF3)3* + PF3*", "values": "as above"}, {"step": "Ru(PF3)3* → Ru(PF3)2* + PF3*", "values": "as above"}, {"step": "Ru(PF3)2* → Ru(PF3)* + PF3*", "values": "as above"}, {"step": "Ru(PF3)* → Ru* + PF3*", "values": "as above"}, {"step": "PF3* → PF2* + F*", "times": "5", "values": "as above"}, {"step": "PF2* → PF* + F*", "times": "5", "values": "as above"}, {"step": "PF* → F* + P*", "times": "5", "values": "as above"}, {"step": "Ru* → Ru(s)", "values": "as above"}]}, "by_thermodynamics": {"about": "Each reactant's most favourable overall reaction by itself or with the film, whatever its rate, among the calculated solids and this network's gases, by rev-vdW-DF2's free energy at 300 °C.", "Ru(PF3)5": {"reaction": "Ru(PF3)5(g) → Ru(s) + 5 PF3(g)", "electronic energy, and free energy at 200, 300 and 400 °C with each gas at 1 bar, in eV": {"rev-vdW-DF2": [2.3, -1.19, -1.85, -2.49], "r²SCAN+rVV10": [3.52, 0.03, -0.62, -1.26], "optB88-vdW": [2.31, -1.18, -1.83, -2.47], "RPBE": [1.59, -1.9, -2.55, -3.19]}, "agreement": "The functionals agree on the sign at 300 °C, where they differ by up to 1.93 eV, or 113% of its mean size."}, "O2": {"reaction": "Ru(s) + O2(g) → RuO2(s)", "electronic energy, and free energy at 200, 300 and 400 °C with each gas at 1 bar, in eV": {"rev-vdW-DF2": [-3.52, -2.56, -2.37, -2.18], "r²SCAN+rVV10": [-3.73, -2.77, -2.58, -2.4], "optB88-vdW": [-3.79, -2.83, -2.64, -2.45], "RPBE": [-2.5, -1.54, -1.35, -1.16]}, "agreement": "The functionals agree on the sign at 300 °C, where they differ by up to 1.29 eV, or 58% of its mean size."}, "CH3OH": {"reaction": "CH3OH(g) → 1/4 CO2(g) + 3/4 CH4(g) + 1/2 H2O(g)", "electronic energy, and free energy at 200, 300 and 400 °C with each gas at 1 bar, in eV": {"rev-vdW-DF2": [-0.68, -0.99, -1.04, -1.09], "r²SCAN+rVV10": [-0.7, -1.01, -1.06, -1.11], "optB88-vdW": [-0.68, -0.99, -1.04, -1.1], "RPBE": [-0.78, -1.09, -1.15, -1.2]}, "agreement": "The functionals agree on the sign at 300 °C, where they differ by up to 0.11 eV, or 10% of its mean size."}}, "decomposition_in_the_gas": {"method": "Single points in Gaussian bases in our DFT code, on PBE0-D3(BJ) structures, for the single steps that a search with the learned potential OrbMol-v2 found likeliest. Saddles have transition-state theory's rates, and bonds that break without one a ceiling, from rejoining at every collision. The rates are for 10 Pa of the vapour in 100 Pa of N2, and are forward ones alone, so less is lost where the products rejoin. Surfaces, chains and routes of several steps aren't counted, and can be far faster. Against 5 measured rates of silanes' and aluminium alkyls' eliminations at high pressure, the rates were off by a mean factor of 18.1 in ωB97M-V, 19.8 in PBE0-D3(BJ) and 86.0 in r²SCAN-D4. As free-energy barriers, in ωB97M-V, 8 differences between them of over 0.2 eV (0.68 on average) were 29% off, and 100% had the right sign. So ωB97M-V missed our pass mark (tenfold, with differences under 50% off and 85% right in sign). No transition metal's rate was checked, nor the slowing at low pressure. These rates aren't in the simulation.", "Ru(PF3)5": {"fastest_at_400_°C": "Ru(PF3)5 → Ru(PF3)4 + PF3", "log10 of a ceiling on the calculated channels' forward rate per second at 200, 300 and 400 °C": {"ωB97M-V": [0.1, 3.6, 5.9], "PBE0-D3(BJ)": [-0.6, 3.0, 5.4], "r²SCAN-D4": [-0.4, 3.1, 5.6], "ωB97M(2)": [-1.1, 2.5, 5.1], "CCSD(T)": [0.0, 3.5, 5.9]}}, "O2": {"fastest_at_400_°C": "O2 → 2 O", "log10 of a ceiling on the calculated channels' forward rate per second at 200, 300 and 400 °C": {"ωB97M-V": [-48.3, -38.7, -32.0], "PBE0-D3(BJ)": [-49.1, -39.4, -32.5], "r²SCAN-D4": [-51.4, -41.2, -34.1], "ωB97M(2)": [-47.9, -38.4, -31.7], "CCSD(T)": [-45.8, -36.6, -30.2]}}, "CH3OH": {"fastest_at_400_°C": "CH3OH → CH3 + OH", "log10 of a ceiling on the calculated channels' forward rate per second at 200, 300 and 400 °C": {"ωB97M-V": [-27.2, -20.1, -15.0], "PBE0-D3(BJ)": [-26.3, -19.3, -14.4], "r²SCAN-D4": [-24.5, -17.9, -13.2], "ωB97M(2)": [-27.5, -20.3, -15.2], "CCSD(T)": [-26.8, -19.7, -14.8]}}}}, "simulated_growth": {"about": "Simulated every 25 °C. Growth is the metal's atoms a nm² in the last cycle, and counts from 0.15. It's unlimited, as in chemical vapour deposition, if it's over 30 or if a dose of the precursor by itself still deposits over a quarter as much after 200 to 1,900 s of it, on the shared steps, which lack any traps or routes that this cycle's add. That deposit may then still be changing, by tenfold or more. What one reactant deposits otherwise is named at about that share, and etching is a net loss of the metal. Such rates assume an endless supply of gas. Self-limited growth needn't be saturated, since the cycle may clear the residues that stop a reactant by itself. A window is where growth is self-limited, the metal's share of the deposit is within 9 at.% of the film's, the precursor doesn't go on depositing with its residues, and no foreign solid is named. One is named only if it's favoured at the end of every dose (in unlimited growth, of the precursor's), among the elements and the incomplete set of compounds, nearly all binary, that were calculated. The face also has to hold over one atom a nm² of each of its foreign elements, even if only in whole ligands, so a solid may be favoured within a window too. Of several, the one that gains most for each of its atoms is named, though another may be more stable. All four functionals put every checked deposition from a halide, a carbonyl or RuO4 too far uphill, by about half of its enthalpy's mean size, so a lack of growth, or etching, may be false even where they agree.", "doubt": "RuO2 leaves as fast as its vapour pressure in the model allows at 500 °C in RPBE. That rate is an upper bound, and the pressure can be several powers of ten off, so any etching, onset or end of growth there is unsure. Up to 400 °C the film is etched as RuO4 in only some functionals (325 to 400 °C in RPBE), so that may be their error.", "rev-vdW-DF2": {"outcomes": {"50 to 525 °C": "no growth of Ru", "550 to 650 °C": "etching"}, "°C": [100, 150, 200, 250, 300, 350, 400], "Ru in a cycle": [0, 0, 0, 0, 0, 0, 0], "Ru from the precursor alone": [0, 0, 0, 0, 0, 0, 0.0098], "at_400_°C_where_the_cycles_give_no_growth": {"left_on_each_nm2": {"C*": 3.8, "O*": 3.8, "C2*": 0.16, "P*": 0.092}, "most_limiting_step": "Ru(PF3)5* → Ru(PF3)4* + PF3*, in the dose and purge of Ru(PF3)5. Its barrier on the bare face is 0.44 eV. Made ten times faster both ways, it raises the growth a few cycles later from 1.2e-05 to 0.00012, the most of 59 tried that pile up no residue. Over the last 20 of 200 more cycles the mean growth is 0.00012 with that haste, and 1.2e-05 without."}}, "r²SCAN+rVV10": {"outcomes": {"50 to 75 °C": "no growth of Ru, with solid RuO2 favoured", "100 to 650 °C": "no growth of Ru"}, "°C": [100, 150, 200, 250, 300, 350, 400], "Ru in a cycle": [0, 0, 0, 0, 0, 0, 0], "Ru from the precursor alone": [0, 0, 0, 0, 0.005, 0.017, 0.05], "still_changing_in_the_last_cycle": "550 and 650 °C", "at_400_°C_where_the_cycles_give_no_growth": {"left_on_each_nm2": {"O*": 4.0, "C*": 3.5, "P*": 1.1, "C2*": 0.21}, "most_limiting_step": "The face is still slowly filling with P, of which the doses remove less than they bring."}}, "optB88-vdW": {"outcomes": {"50 to 75 °C": "no growth of Ru, with solid RuO2 favoured", "100 to 500 °C": "no growth of Ru", "525 to 650 °C": "etching"}, "°C": [100, 150, 200, 250, 300, 350, 400], "Ru in a cycle": [0, 0, 0, 0, 0, 0, 0], "Ru from the precursor alone": [0, 0, 0, 0.0085, 0.038, 0.11, 0.23], "at_400_°C_where_the_cycles_give_no_growth": {"left_on_each_nm2": {"O*": 3.9, "C*": 3.9, "C2*": 0.11, "P*": 0.1}, "most_limiting_step": "Ru(PF3)5* → Ru(PF3)4* + PF3*, in the dose and purge of Ru(PF3)5. Its barrier on the bare face is 0.40 eV. Made ten times faster both ways, it raises the growth a few cycles later from 3e-05 to 0.0003, the most of 57 tried that pile up no residue. Over the last 20 of 200 more cycles the mean growth is 0.0003 with that haste, and 3e-05 without."}}, "RPBE": {"outcomes": {"50 to 300 °C": "no growth of Ru, with solid RuO2 favoured", "325 to 650 °C": "etching"}, "°C": [100, 150, 200, 250, 300, 350, 400], "Ru in a cycle": [0, 0, 0, 0, -0.024, -1.0, -1.1], "Ru from the precursor alone": [0, 0, 0, 0, 0, 0, 0], "at_300_°C_where_the_cycles_give_no_growth": {"left_on_each_nm2": {"O*": 14}}}, "rev-vdW-DF2, if every adsorbate crowds every other": {"50 to 500 °C": "no growth of Ru, with solid RuO2 favoured", "525 to 650 °C": "etching"}}, "one_simulated_cycle": {"about": "Cycle 100 of rev-vdW-DF2's simulation at 400 °C, on each nm². Only the largest amounts are given.", "doses": [{"dose": "Ru(PF3)5", "gases_given_off_less_taken_up": {"CO(g)": 0.13}, "left_after_its_purge": {"C*": 3.9, "O*": 3.7, "P*": 0.092, "C2*": 0.055}}, {"dose": "O2", "gases_given_off_less_taken_up": {"O2(g)": -10, "CO2(g)": 4.0}, "left_after_its_purge": {"O*": 16, "PO*": 0.092}}, {"dose": "CH3OH", "gases_given_off_less_taken_up": {"H2(g)": 800, "CH3OH(g)": -400, "CO(g)": 380, "CO2(g)": 16, "HCHO(g)": 0.29, "H2O(g)": 0.18}, "left_after_its_purge": {"C*": 3.8, "O*": 3.8, "C2*": 0.16, "P*": 0.092}}]}, "simulated_window_up_to_400_°C": {"rev-vdW-DF2": "none", "r²SCAN+rVV10": "none", "optB88-vdW": "none", "RPBE": "none", "agreement": "No functional has one.", "rev-vdW-DF2, if every adsorbate crowds every other": "none"}}